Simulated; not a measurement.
{"formula": "Hf2NbMn9", "space_group": "R-3m", "property": "magnetic ground state among collinear orders", "method": {"name": "r²SCAN", "program": "dft", "known_error": "On metals of V to Ni other than oxides and halides in our tests, it told rightly whether a magnet has a net moment or is an antiferromagnet in 82 of 96, made strong magnets' net moments 14% too large on average, and gave moments to 13 of 22 that have no magnetic order. Its competing phases and elements may have used any of our builds. Put on one zero, their energies agreed within 0.13 meV per atom in nine of ten, but about one magnetic run in fifty ended in another state."}, "notes": ["The moments are spins alone, and a site's is that within a sphere whose radius is about 0.4 of its atom's shortest bond.", "A label such as Mn1 counts that element's sites, in the structure's order.", "The values with spin–orbit coupling rest on a further run, with no atom moved and the spins started along c. All the others leave it out.", "Plain r²SCAN's moments in the antiferromagnetic metals that we tested were about right where the measured ones are large, but 1 to 2 μB too high where those are about 2 μB or less. Plain r²SCAN also gives moments, small or large, to many metals that have no magnetic order.", "r²SCAN's large moments on Mn made several metals' volumes over 5% too large in our tests."], "caution": "Some of these results are doubtful; see the notes after them.", "values": {"magnetic_order": "antiferromagnetic", "kind_of_order_is_decided_in_this_method": true, "net_moment_μB_per_formula_unit": 0.0, "site_moments_μB": {"Hf": [0.19, -0.19], "Mn1": [2.96, -2.96], "Mn2": [3.28, -3.28], "Mn3": [3.13, -3.13, 2.97, -2.97]}, "with_spin_orbit": {"sizes_of_spin_moments_μB": {"Hf": 0.19, "Mn": {"from": 2.96, "to": 3.28}}}, "without_it_on_the_same_k_points": {"sizes_of_spin_moments_μB": {"Hf": 0.19, "Mn": {"from": 2.96, "to": 3.28}}}, "list_of_orders": [{"order": "the ground state's order (spins opposed in 2/3 of the Mn3–Mn3 pairs at 2.51 Å and 5/6 of the Mn2–Mn3 pairs at 2.54 Å)", "energy_meV_per_magnetic_atom": -164}, {"order": "spins opposed in 2/3 of the Mn3–Mn3 pairs at 2.51 Å, 2/3 of the Mn2–Mn3 pairs at 2.54 Å and 2/3 of the Mn2–Nb pairs at 2.93 Å (0.3 μB on Nb)", "energy_meV_per_magnetic_atom": -159}, {"order": "spins opposed in 2/3 of the Mn3–Mn3 pairs at 2.51 Å, 2/3 of the Mn2–Mn3 pairs at 2.54 Å and all of the Mn2–Nb pairs at 2.93 Å (0.6 μB on Nb)", "energy_meV_per_magnetic_atom": -155}, {"order": "Mn opposed to Nb (spins opposed in none of the Mn3–Mn3 pairs at 2.51 Å, none of the Mn2–Mn3 pairs at 2.54 Å and all of the Mn2–Nb pairs at 2.93 Å) (1.4 μB on Nb)", "energy_meV_per_magnetic_atom": 0}]}, "structure": {"cell": {"a": 5.112, "c": 24.2}, "sites": [["Hf", "6c", 0, 0, 0.1389], ["Nb", "3a", 0, 0, 0], ["Mn", "3b", 0, 0, 0.5], ["Mn", "6c", 0, 0, 0.3362], ["Mn", "18h", 0.1619, 0.8381, 0.249]], "relaxed_in": "r²SCAN", "starting_structure": "a calculated one from the Alexandria database"}, "ground_state": {"method": "r²SCAN", "program": "dft", "energy_above_hull_meV_per_atom": 118}, "notes_on_the_results": {"notes": ["By their coarse meshes of k-points, the list's energies can be several meV off.", "Spins are opposed in 2/3 of the Mn3–Mn3 pairs at 2.48 Å and in all of the Mn2–Mn3 pairs at 2.49 Å.", "This is the lowest state found from 72 collinear starts. The list's distances and energies, per Mn, are from rougher runs with fewer k-points, on one structure from earlier in the search, far from the final one. With the two compared states relaxed and with the full k-points, this state lies 207 meV per Mn below parallel spins. The list leaves out further states, from −144 up.", "In its magnetic order, a distortion strains the crystal by up to 1.9% and shifts atoms by up to 0.08 Å, which is averaged out in the structure that is given.", "In the relaxed state with parallel spins, an ion's moment is under half of its size here, so that difference isn't a coupling of the spins."]}}